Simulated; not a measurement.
{"formula": "LiZr2N3", "space_group": "Immm", "property": "spin–orbit splittings at the band edges", "method": {"name": "r²SCAN with spin–orbit coupling", "program": "dft", "known_error": "In our tests on 11 semiconductors with no atom heavier than tellurium, r²SCAN's split-off energies were typically 5% under the measured ones (in Carrier and Wei, arXiv:cond-mat/0403409), while its gaps are usually too narrow, and its spin splittings have had only one test against measurement (Sakano et al., arXiv:1205.3005)."}, "notes": ["The bands, and so the gap, were made self-consistent with spin–orbit coupling, with no atom moved.", "The crystal has an inversion, which with time reversal keeps every level twofold, so no band's spins are split.", "Coordinates of k are in the reciprocal axes of the conventional cell."], "structure": {"cell": {"a": 3.249, "b": 4.366, "c": 9.905}, "sites": [["Li", "2a", 0, 0, 0], ["Zr", "4i", 0, 0, 0.3388], ["N", "2d", 0.5, 0, 0.5], ["N", "4j", 0.5, 0, 0.1904]], "relaxed_in": "r²SCAN", "starting_structure": "a guess, made by putting other elements into another crystal's structure, and relaxing or resizing it with learned potentials"}, "values": {"r²SCAN_gap_without_the_coupling_eV": 1.03, "r²SCAN_gap_with_the_coupling_eV": 1.03, "valence_top_at": "Γ", "conduction_bottom_at": "zone-boundary point k = (0, 0, 1)", "valence_spin_splitting_meV": 0, "valence_spin_splitting_coefficient_α_eV_Å": 0, "conduction_spin_splitting_meV": 0, "conduction_spin_splitting_coefficient_α_eV_Å": 0}, "ground_state": {"method": "r²SCAN", "program": "dft", "energy_above_hull_meV_per_atom": 0, "magnetic_order": "none"}, "notes_on_the_results": {"notes": ["Without the coupling, neither edge is a threefold level that lies clear of the other bands, so no split-off energy is given.", "The remaining notes are on the crystal's structure and ground state.", "At its size, the gap in r²SCAN is typically 20 to 40% too narrow, by our tests, and can be under half the real one."]}, "run_times": {"this_property": ["r²SCAN+SOC single point with band energies (6 atoms, 144 k-points, with a search for the band edges over many further k-points): 9 s on 16 vCPUs (AMD EPYC)."]}}